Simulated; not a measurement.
{"formula": "EuGe", "space_group": "Cmcm", "property": "magnetic ordering temperature, exchange couplings and magnons", "method": {"name": "r²SCAN+U (U = 5.4 eV on Eu) linear response, with a classical Monte Carlo", "program": "The DFT code and UppASD 6.0.2"}, "notes": ["These values belong to the calculated collinear order, which may well not be the real one, and another order would have others.", "The spins are turned slightly, with all the electrons free to relax, and the energy is mapped on E = −Σ J e·e over pairs of unit vectors, so a positive J favours parallel spins.", "The model leaves out anisotropy, which can hold a collinear order against a small gain.", "The Curie–Weiss temperature is much rougher than an ordering temperature, and can have the wrong sign where couplings compete.", "A coupling's neighbours are the number of such pairs that an atom of its first site has, on average.", "The remaining notes are on the crystal's structure and ground state.", "r²SCAN puts Eu's filled 4f levels too high, which narrows the gap of a compound of divalent Eu or closes it, and its volume can be 5% too small.", "r²SCAN can choose the wrong magnetic order in a metal."], "caution": "Some of these results are doubtful; see the notes after them.", "values": {"curie_temperature_K": null, "mean_field_temperature_K": null, "curie_weiss_temperature_K": 83, "model_keeps_the_order": false, "magnon_bandwidth_meV": null, "mean_spins_with_what_they_induce_μB": {"Eu": 7.17}, "chief_couplings": [{"pair": "Eu–Eu", "distance_Å": 3.72, "neighbours": 2, "J_meV": 1.15}, {"pair": "Eu–Eu", "distance_Å": 3.94, "neighbours": 4, "J_meV": 4.16}, {"pair": "Eu–Eu", "distance_Å": 4.06, "neighbours": 2, "J_meV": 0.68}, {"pair": "Eu–Eu", "distance_Å": 4.62, "neighbours": 2, "J_meV": 0.84}, {"pair": "Eu–Eu", "distance_Å": 5.93, "neighbours": 4, "J_meV": -1.58}, {"pair": "Eu–Eu", "distance_Å": 6.84, "neighbours": 2, "J_meV": 0.62}, {"pair": "Eu–Eu", "distance_Å": 6.96, "neighbours": 4, "J_meV": 0.32}]}, "structure": {"cell": {"a": 4.619, "b": 11.157, "c": 4.059}, "sites": [["Eu", "4c", 0, 0.1396, 0.25], ["Ge", "4c", 0, 0.4275, 0.25]], "relaxed_in": "r²SCAN", "starting_structure": "a calculated one from the Materials Project"}, "measured": ["The measured magnetic order is antiferromagnetic, at low temperature (quoted by Das et al., arXiv:1207.3935, 2012).", "The measured Néel temperature is 20 K (quoted by Das et al., arXiv:1207.3935, 2012).", "A real order can be non-collinear, or repeat over a longer distance than any of the few arrangements that are calculated."], "ground_state": {"method": "r²SCAN", "program": "dft", "energy_above_hull_meV_per_atom": 0, "magnetic_order": "ferromagnetic"}, "notes_on_the_results": {"notes": ["Europium's couplings are weak, so they can be sensitive to the PAW data, to the U, and to the orbitals on which that acts, which here are orthogonalised pseudo-atomic ones.", "In this calculation it is a metal.", "All of one atom's couplings add up to: Eu +21.4 meV. The model fades them out between 12 and 24 Å, and each sum is of the faded ones, though the chief couplings are given whole.", "Cooled in UppASD, the model ends in another collinear order, 3.5 meV per spin below this order. That gain is 24.8% of the cooled state's energy. In that state the Eu–Eu pairs at 3.72 Å that are parallel in this order have a mean cosine of −1.00, and the Eu–Eu pairs at 5.93 Å that are parallel in this order have a mean cosine of −1.00.", "In a classical Monte Carlo (UppASD) the cooled state orders at 89 K, against 110 K in mean field. Since that state isn't the collinear order that was calculated, neither of its temperatures is given as a value. Couplings from small turns may not hold so far from the calculated order, so they suggest only that turning some spins would lower it.", "The response is on a k-mesh of 864 points, with a smearing of 0.1 eV.", "A metal's distant couplings converge slowly. In our test on 142 metals of up to 16 atoms, by the force theorem, a k-mesh 1.5 times as fine, with the couplings faded out by 36 Å, changed the mean-field temperature by a median 1%. It changed those stiffnesses and magnon speeds that we would give as values by a median 3%, and one in ten by over 14%, and it reversed the order's stability against small turns in 9 of the metals."]}, "run_times": {"this_property": ["r²SCAN+U single point (4 atoms, 144 k-points, spin-polarised, light settings): 10 s on 4 vCPUs (AMD EPYC).", "r²SCAN+U single point with exchange couplings (4 atoms, 864 k-points, spin-polarised): 5.2 min on 8 vCPUs (Intel Xeon).", "UppASD, classical Heisenberg Monte Carlo temperature scan with the model's ground state (2 spins and 1,102 couplings per cell, supercells of some thousands of spins): 9.9 min on 2 vCPUs (AMD EPYC).", "Together these used 62 vCPU-minutes."]}}